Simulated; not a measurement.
{"formula": "Au4BiSb", "space_group": "Amm2", "property": "Mössbauer parameters", "of": {"nucleus": "197Au"}, "method": {"name": "r²SCAN", "program": "dft", "known_error": "Those of linear gold(I) were 11 to 38% too small, and those of square-planar gold(III) up to 1.9 mm/s off, most of all where the measured one is near zero."}, "notes": ["Spin–orbit coupling is left out, which can move the gradients at and beside Au, Bi and Sb. In our tests it moved some heavy elements' by next to nothing, and Bi's in Bi₂Se₃ by over half."], "values": {"sites": {"Au": {"isomer_shift_mm_per_s": null, "quadrupole_splitting_mm_per_s": 1.28, "Vzz_1e21_V_per_m2": 11.9, "asymmetry": 0.35, "Vzz_axis": "at 86° to its shortest bond (to Au)"}}}, "structure": {"cell": {"a": 6.862, "b": 7.24, "c": 5.572}, "sites": [["Au", "8f", 0.2672, 0.1958, 0], ["Bi", "2a", 0, 0, 0.3305], ["Sb", "2b", 0.5, 0, 0.662]], "relaxed_in": "r²SCAN", "starting_structure": "a calculated one from the Alexandria database"}, "ground_state": {"method": "r²SCAN", "program": "dft", "energy_above_hull_meV_per_atom": 92, "magnetic_order": "none"}, "notes_on_the_results": {"notes": ["The parameters are for atoms at rest. Velocities are for the γ ray of 77.3 keV. The splitting has the sign of eQVzz, for the ground level's tabulated quadrupole moment Q of +547 mb (Stone, IAEA, INDC(NDS)-0833, 2021).", "At Au the isomer shift comes out as +1.75 mm/s.", "By Löwdin's projections in the DFT code, Au's d orbitals hold 9.72 electrons, and dxy + dx²−y² − (dxz + dyz)/2 − dz² is −0.04, with z along the axis of Vzz. These counts move charge from anions to cations, so they compare only between sites with like neighbours, and to about 0.03 electron. A positive imbalance makes Vzz more positive, but uneven p orbitals, which aren't counted, often outweigh it.", "The isomer shift is against a source in Pt, from the density at the nucleus by a straight line that is fitted to the measured shifts of 12 sites. It misses those by nearly a fifth of their range, so the shift isn't given as a value."]}, "run_times": {"this_property": ["r²SCAN single point with electric field gradients (6 atoms, 3,024 k-points): 99 s on 4 vCPUs (Intel Xeon).", "r²SCAN single point with electric field gradients on a coarser k-mesh as a check (6 atoms, 1,344 k-points): 54 s on 4 vCPUs (Intel Xeon).", "r²SCAN single point (6 atoms, 648 k-points): 64 s on 4 vCPUs (Intel Xeon).", "Together these used 14 vCPU-minutes."]}}